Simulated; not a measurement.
{"formula": "MgHfFe4", "space_group": "F-43m", "property": "plasma frequency and Fermi velocity", "method": {"name": "r²SCAN", "program": "The DFT code and BoltzTraP2 26.3.1", "known_error": "In our tests on 28 metals, its plasma frequencies missed the measured ones by 13% in the median and were mostly too high, most of all in the magnets Fe and FeSn, at 1.7 and 2.6 times the measured."}, "notes": ["BoltzTraP2 interpolated the bands from 84 irreducible k-points. The sums over the Fermi surface are at 300 K, without spin–orbit coupling. The plasma frequency is Drude's, unscreened. All electrons are taken to have one mean free path λ, which isn't calculated. Correlations that make electrons heavier are left out.", "These are the figures of the magnetic order that is given, and can change much with that order.", "The remaining notes are on the crystal's structure and ground state.", "r²SCAN puts the magnetic metals Cr, Fe and Co too low in energy beside many of their compounds, so one that has been made can seem unstable, most of all where that element is among its competing phases.", "r²SCAN can give a metal moments that are too large, or that the real one lacks, and can choose the wrong order."], "values": {"plasma_frequency_eV": 3.79, "rms_fermi_velocity_1e5_m_per_s": 2.49, "resistivity_times_mean_free_path_1e-16_ohm_m2": 11.4, "spin_polarisation_of_current_percent": 43}, "structure": {"cell": {"a": 6.99}, "sites": [["Mg", "4a", 0, 0, 0], ["Hf", "4c", 0.25, 0.25, 0.25], ["Fe", "16e", 0.624, 0.624, 0.624]], "relaxed_in": "r²SCAN", "starting_structure": "a calculated one from the Alexandria database"}, "ground_state": {"method": "r²SCAN", "program": "dft", "energy_above_hull_meV_per_atom": 96, "magnetic_order": "ferrimagnetic"}, "notes_on_the_results": {"notes": ["The mean plasma frequency is 3.20 eV for the majority spin and 2.02 eV for the minority spin, which add in squares. In these sums the two spins have 0.20 and 1.06 states per eV and atom, with root-mean-square velocities of 5.31 and 1.45 × 10⁵ m/s. With one relaxation time, the current's spin polarisation is 43%, in favour of the majority spin."]}, "run_times": {"this_property": ["r²SCAN single point with band energies, 2 runs (6 atoms, 1,024 k-points, spin-polarised): 24 s (bands at 45 k-points) and 30 s (bands at 84 k-points) on 4 vCPUs (Intel Xeon).", "r²SCAN single point with band energies (6 atoms, 1,024 k-points, bands at 320 k-points, spin-polarised): 53 s on 16 vCPUs (Intel Xeon).", "BoltzTraP2, band interpolation and Boltzmann transport, 2 runs (6 atoms, 15 bands): 11 s (45 irreducible k-points) and 13 s (84 irreducible k-points) on 4 vCPUs (Intel Xeon).", "Together these used 19 vCPU-minutes."]}}